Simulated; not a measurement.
{"formula": "La4CoSn", "space_group": "C2/m", "property": "relaxed structure and formation energy", "method": {"name": "r²SCAN", "program": "dft", "known_error": "On alloys and other crystals with few anions or none in our tests, it missed measured formation enthalpies by 0.05 eV per atom and volumes by 1.5% on average. Its competing phases and elements may have used one too. Put on one zero, their energies agreed within 0.13 meV per atom in nine of ten, but about one magnetic run in fifty ended in another state."}, "notes": ["A learned potential took the relaxation's first steps, and DFT finished it. No distortion of lower symmetry was looked for, except any that an order of spins or orbitals brings, so the crystal may be unstable against one.", "The values with spin–orbit coupling rest on a further run, with no atom moved and the spins started along c. All the others leave it out.", "The hull is built from a list of measured and predicted phases of these elements, in the same method. Most of those were relaxed by a learned potential and then loosely by DFT, which in a few left the potential's cell as it was.", "In our tests the cohesive energies of 22 transition metals missed by 0.4 eV per atom on average, and a compound carries its elements' errors in proportion.", "The states at the Fermi level are averaged over about 0.1 eV.", "A label such as La1 counts that element's sites, in the structure's order.", "The formation energy is relative to double hcp La, ferromagnetic fcc Co (lower in r²SCAN than its usual form) and grey Sn.", "Our list of phases has no other structure of this formula, so none was compared.", "r²SCAN puts the magnetic metals Cr, Fe and Co too low in energy beside many of their compounds, so one that has been made can seem unstable, most of all where that element is among its competing phases. In our tests, the formation energies of CoSb, Co₂P, Zr₂Co, HfCo₂, FeGe, FeSi and Cr₃Si lay about 0.1 to 0.2 eV per atom above measured ones, but those of Pt's alloys with Cr or Fe (CrPt₃, FePt, FePt₃ and Fe₃Pt) lay about as far below. r²SCAN puts grey tin, the reference for Sn, about 0.1 eV per atom too far below white tin, the metal (against the real difference in Mehl et al., arXiv:2010.07168). So a metal's formation energy can be about 0.1 eV too high for each Sn atom, as our fit to measured intermetallics also finds, with a wide scatter. That changes its energy above the hull only where elemental Sn is a competing phase."], "caution": "Some of these results are doubtful; see the notes after them.", "structure": {"cell": {"a": 17.314, "b": 7.108, "c": 6.18, "beta": 108.78}, "sites": [["La", "4g", 0, 0.2437, 0], ["La", "4i", 0.2993, 0, 0.7986], ["La", "8j", 0.1174, 0.2455, 0.6058], ["Co", "4i", 0.4654, 0, 0.6501], ["Sn", "4i", 0.1928, 0, 0.1987]], "relaxed_in": "r²SCAN", "before_relaxation": {"source": "a calculated one from the Alexandria database", "space_group": "C2/m", "cell": {"a": 17.292, "b": 7.158, "c": 6.138, "beta": 109.19}, "sites": [["La", "4g", 0, 0.2415, 0], ["La", "4i", 0.302, 0, 0.7985], ["La", "8j", 0.1197, 0.2445, 0.6125], ["Co", "4i", 0.4671, 0, 0.6552], ["Sn", "4i", 0.1924, 0, 0.1971]]}}, "values": {"formation_energy_eV_per_atom": -0.373, "energy_above_hull_meV_per_atom": 41, "cohesive_energy_eV_per_atom": 4.32, "band_gap_eV": 0.0, "states_at_fermi_level_per_eV_per_atom": 0.71, "unenhanced_sommerfeld_coefficient_mJ_per_K2_per_mol_of_atoms": 1.66, "density_g_per_cm3": 6.76, "volume_Å3_per_atom": 30.0, "magnetic_order": "ferromagnetic", "kind_of_order_is_decided_in_this_method": false, "net_moment_μB_per_formula_unit": 0.31, "formation_energy_with_spin_orbit_eV_per_atom": -0.373, "band_gap_with_spin_orbit_eV": 0.0, "dimensions_of_bonding": 3, "is_polar": false, "nearest_neighbours_Å": {"Co–Co": 2.51, "La–Co": 2.52, "La–Sn": 3.53}, "neighbours": {"La1": "2 Co at 2.74 Å (97° apart), 8 La (1 at 3.46, 5 at 3.64 and 2 at 3.76 Å) and 2 Sn at 3.61 Å", "La2": "1 Co at 3.29 Å, 8 La at 3.46 to 3.94 Å and 4 Sn (1 at 3.53, 2 at 3.56 and 1 at 3.57 Å)", "La3": "2 Co at 2.52 and 3.28 Å, 8 La at 3.46 to 3.94 Å and 3 Sn (1 at 3.60, 1 at 3.63 and 1 at 3.89 Å)", "Co": "1 Co at 2.51 Å and 7 La (4 at 2.52 to 2.74 and 3 at 3.28 to 3.29 Å)", "Sn": "12 La at 3.53 to 3.89 Å [anticuboctahedron]"}, "lowest_mixture_of_other_formulas": [{"formula": "La5CoSn2", "space_group": "Pbam", "share_of_atoms": 0.667, "formation_energy_eV_per_atom": -0.593, "structure_is_by_analogy": true}, {"formula": "La4Co", "space_group": "I4_1/amd", "share_of_atoms": 0.278, "formation_energy_eV_per_atom": -0.05, "structure_is_from": "Alexandria"}, {"formula": "LaCo", "space_group": "P6_3/mmc", "share_of_atoms": 0.056, "formation_energy_eV_per_atom": -0.07, "structure_is_from": "our own calculations"}], "energy_above_that_mixture_meV_per_atom": 41}, "notes_on_the_results": {"notes": ["The relaxed crystal is itself among the listed phases, one from Alexandria.", "The magnetic order is undecided, since the lowest states are too close to rank with confidence. DFT often gives a metal weak moments that the real one lacks, so this one's may not be real.", "Its states at the Fermi level have no value with spin–orbit coupling, since the ground state and the further runs with it and without it don't all have the same net moment, which may or may not be the coupling's doing."]}, "run_times": {"relaxation_and_ground_state": ["The learned potential PET-OMat, first guess at the structure, which DFT may not use (12 atoms): 12 s on 4 vCPUs (Intel Xeon).", "r²SCAN single point (12 atoms, 32 k-points, spin-polarised): 37 s on 4 vCPUs (Intel Xeon 6975P-C).", "r²SCAN single point, 11 runs: from 13 s (12 atoms, 135 k-points, light settings) to 2.4 min (24 atoms, 90 k-points, spin-polarised, light settings) on 16 vCPUs (AMD EPYC), summing to 9.2 min.", "r²SCAN single point (12 atoms, 243 k-points, spin-polarised): 5 s on one H100 GPU.", "r²SCAN relaxation (12 atoms, 120 k-points, spin-polarised, 9 steps): 12 min on 4 vCPUs (Intel Xeon Platinum 8259CL).", "r²SCAN single point with band energies (12 atoms, 243 k-points, bands at 164 k-points, spin-polarised): 6 s on one H100 GPU.", "r²SCAN single point with density of states (12 atoms, 48 k-points, 384-point k-mesh for the density of states, spin-polarised): 2.1 min on 4 vCPUs (Intel Xeon 6975P-C).", "r²SCAN+SOC single point with density of states (12 atoms, 48 k-points, 384-point k-mesh for the density of states): 32 s on one H100 GPU.", "Together these used 3.5 vCPU-hours and 42 s of an H100."]}}